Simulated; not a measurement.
{"formula": "C4H9NO3", "space_group": "P2_12_12_1", "property": "spin–orbit splittings at the band edges", "method": {"name": "r²SCAN with spin–orbit coupling", "program": "dft", "known_error": "In our tests on 11 semiconductors with no atom heavier than tellurium, r²SCAN's split-off energies were typically 5% under the measured ones (in Carrier and Wei, arXiv:cond-mat/0403409), while its gaps are usually too narrow, and its spin splittings have had only one test against measurement (Sakano et al., arXiv:1205.3005)."}, "notes": ["The bands, and so the gap, were made self-consistent with spin–orbit coupling, with no atom moved.", "Coordinates of k are in the reciprocal axes of the conventional cell.", "The remaining notes are on the crystal's structure and ground state.", "In a crystal of molecules, the gap in r²SCAN+rVV10 was typically 35 to 45% narrower than by G₀W₀ in our tests."], "values": {"r²SCAN_gap_without_the_coupling_eV": 5.62, "r²SCAN_gap_with_the_coupling_eV": 5.61, "valence_top_at": "near k = (0.31, 0.38, 0)", "conduction_bottom_at": "near k = (0.21, 0, 0.42)", "valence_spin_splitting_meV": 1, "conduction_spin_splitting_meV": 0}, "structure": {"cell": {"a": 5.376, "b": 9.114, "c": 11.298}, "sites": [["C", "4a", 0.1175, 0.1371, 0.2499], ["C", "4a", 0.1318, 0.5494, 0.4874], ["C", "4a", 0.1628, 0.6266, 0.2703], ["C", "4a", 0.2267, 0.6619, 0.3991], ["H", "4a", 0.0168, 0.2641, 0.7097], ["H", "4a", 0.0691, 0.0322, 0.0225], ["H", "4a", 0.0705, 0.3329, 0.9063], ["H", "4a", 0.1518, 0.7705, 0.421], ["H", "4a", 0.1649, 0.5898, 0.5771], ["H", "4a", 0.2181, 0.3641, 0.4034], ["H", "4a", 0.2252, 0.8386, 0.2043], ["H", "4a", 0.2297, 0.3003, 0.6048], ["H", "4a", 0.2277, 0.5169, 0.2478], ["O", "4a", 0.2018, 0.2632, 0.276], ["O", "4a", 0.2481, 0.026, 0.2342], ["O", "4a", 0.2615, 0.413, 0.478], ["N", "4a", 0.208, 0.2673, 0.6921]], "relaxed_in": "r²SCAN+rVV10", "starting_structure": "a measured one from the Crystallography Open Database"}, "ground_state": {"method": "r²SCAN+rVV10", "program": "dft", "energy_above_hull_meV_per_atom": 117, "magnetic_order": "none"}, "notes_on_the_results": {"notes": ["Without the coupling, neither edge is a threefold level that lies clear of the other bands, so no split-off energy is given.", "Spins at the valence edge: the band's two branches lie within 1 meV of each other. The edge is a valley away from the k-points at which time reversal makes them meet, so it has no linear coefficient.", "Spins at the conduction edge: the band's two branches lie within 1 meV of each other. The edge is a valley away from the k-points at which time reversal makes them meet, so it has no linear coefficient."]}, "run_times": {"this_property": ["r²SCAN single point, 2 runs (68 atoms): 9 s (24 k-points) and 23 s (72 k-points) on 16 vCPUs (AMD EPYC).", "r²SCAN single point with band energies, 3 runs (68 atoms, 24 k-points): from 15 s (bands at 17 k-points) to 29 s (bands at 44 k-points) on 16 vCPUs (AMD EPYC), summing to 67 s.", "r²SCAN+SOC single point with band energies (68 atoms, 24 k-points, with a search for the band edges over many further k-points): 2.4 min on 16 vCPUs (AMD EPYC).", "Together these used 65 vCPU-minutes."]}}